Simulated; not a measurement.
{"film": "amorphous In–Ga–Zn oxide (In:Ga:Zn = 1:4:1)", "defect": "an added water molecule", "series": "Water molecules in amorphous In–Ga–Zn oxide (In:Ga:Zn = 1:4:1), from site to site", "method": "Plane-wave PAW DFT in our DFT code, at the one k-point (¼, ¼, ¼) and at the film's own fixed lattice. r²SCAN found the structures, with the middle of a smooth cutoff at 330 eV in the searches and then at 540 eV. HSE06, DD-PBE0 and HISS are single points at those structures, at 510 eV. DD-PBE0 has 1/ε∞ = 0.294 of exact exchange, by the film's calculated ε∞, and HISS is a double range-separated hybrid. An even number of electrons was relaxed without spin, and then tested for a lower magnetic state in r²SCAN, but not in the hybrids. \"HSE06, relaxed\" is no single point, but has each structure converged again in HSE06. At each charge DFT relaxed starting structures about the site. Where a first round of those gave a form of the wanted sort, with an even number of electrons, a learned potential proposed more. The lowest form of that sort was taken, which needn't be the lowest in the cell. Where hops were searched, it then settled, step by step, into any lower minimum that it reaches with its charge kept, either over less than 0.2 eV or, if that minimum is no hop away, by a way no higher than its lowest hop. The film wasn't annealed about it. Only the neutral molecule was searched, whole or split into two hydroxyls. For those, each H in turn was also tried on every O within 6 Å of the chosen one, so they needn't be neighbours. The first starts lay within about 3.5 Å of the chosen O, and were followed wherever they relaxed to. No dispersion correction was added, which would lower a molecule's energy in the film. Its turning and rattling are treated as harmonic vibrations, which is crude in a wide void. A formation energy counts from the free molecule at rest. The edges are from a 2×2×2 mesh through Γ. Electrons that spread over more than a quarter of the atoms are the band's, and give no value. Atoms' charges and spins, lengths and harmonic wavenumbers are r²SCAN's, the last with all but the defect's own atoms held. A free energy adds the ideal gases, those atoms' modes and an O₂'s spin states, less the chosen O's three modes for each O of the film that those atoms include or replace, and no other change in the film's vibrations or edges. To see whether the glass itself had relaxed, each of r²SCAN's forms was undone and relaxed, which can miss a gain. A form one hop away wasn't, and may include one. It's the end of a hop that was recorded, and others may end lower. In, Ga and Zn count as bonded to O, F or N within 2.65, 2.35 and 2.5 Å, and to Cl within 0.35 more. Two anions are bonded within 2.1 Å, or 2.3 with Cl. A metal's count of O leaves out an added O₂. Its bond to O is broken or made if it passes that length by 0.15 Å on both sides. Coordinates are in Å from the middle of the defect's anions, or from the O that has most of a lone hole, as are a form's distances to the chosen site and to other forms. The film's change leaves out any atom that is added or taken out, with its bonds.", "film's_making": "The film is modelled by 8 cubic, periodic and stoichiometric cells of 174 atoms, with no surface and no hydrogen of their own. A learned potential cooled each from a melt, at 10 K/ps from 1,900 to 700 K, at no pressure. r²SCAN relaxed the cells to zero pressure, though a cube keeps a shear stress of about 1 GPa, and aged them: it put a vacancy (neutral, and +2) or a proton at each O, or a hydride beside each metal atom, relaxed, undid that and relaxed again, and kept any form that was over 0.04 eV lower with no O–O or metal–metal bond. A wider search can still find lower ones. A sputtered or ALD film isn't made so, and its structure may differ.", "known_errors": "At 30 sites of ten such defects in three compositions, r²SCAN's search was repeated with up to twice the starts and other random shakes. Of their 55 forms, 51 kept their energy within 0.05 eV. The other four differed by 0.3 to 0.5 eV (20 to 35% of r²SCAN's mean gap), two each way, so a search can miss a lower form. In cells four times as large, relaxed again in r²SCAN at the lower cutoff and with no new search, 55 formation energies moved by 0.13 eV, and 39 levels by 0.12 (root mean squares; both about 9% of that gap). Those of charged added O, of two holes and of two trapped electrons moved by up to 0.5. At the same structures, 16 r²SCAN levels differed in VASP by 0.04 eV, and 47 formation energies by 0.08 (root mean squares; 3 and 6% of that gap).", "lab_check": "No energy or level of this defect in an amorphous film was compared with a measurement, so those and their trends with composition are unchecked. In crystals, the enthalpies of making Zn(OH)₂, GaOOH and In(OH)₃ from their metals' oxides and water vapour were compared with measured ones, at 298 K and with r²SCAN's harmonic modes. HSE06's were 20% off (0.14 eV for each H₂O; a root mean square), within our bar of 0.2 eV, DD-PBE0's 19%, HISS's 18% and r²SCAN's 6%. HSE06's changes between metals were off by 97% of the measured changes (0.2 eV), which misses our bar of 50%, mostly as it binds GaOOH's water too weakly. The other hybrids' were about as far off, and r²SCAN's by 25%.", "cell": {"atoms": "In12 Ga48 Zn12 O102", "side_Å": 12.82, "film's_density_g/cm³": 5.53}, "site": "cell 2, site 144, an O that was chosen beside its cell's widest void", "cell's_gap_eV": {"r²SCAN": 1.83, "HSE06": 2.99, "DD-PBE0": 4.13, "HISS": 3.94, "HSE06, relaxed": 3.02}, "charges": [{"charge": "0", "starting_structures": "173", "it_is": "two hydroxyls", "its_anions": [{"atom": "O", "its_metals_(and_how_many_O_each_has)": "Ga at 2.01 Å (5 O), In at 2.11 Å (5 O)", "Bader_charge_e": -1.3}, {"atom": "O", "its_metals_(and_how_many_O_each_has)": "Ga at 1.93 Å (5 O), In at 2.33 Å (6 O)", "Bader_charge_e": -1.27}], "hydrogen": [{"nearest_O_Å": 0.969, "next_O_Å": 2.21, "between_those_O_Å": 3.08, "nearest_O's_metals": "Ga at 1.93 Å (5 O), In at 2.33 Å (6 O)", "other_H_Å": 1.867, "Bader_charge_e": 0.59}, {"nearest_O_Å": 0.997, "next_O_Å": 1.56, "between_those_O_Å": 2.55, "nearest_O's_metals": "Ga at 2.01 Å (5 O), In at 2.11 Å (5 O)", "other_H_Å": 1.867, "Bader_charge_e": 0.62}], "from_the_chosen_site_Å": 3.41, "film's_change": {"furthest_move": "O by 0.39 Å", "bonds_broken": "1 In–O"}, "its_own_atoms'_wavenumbers_cm⁻¹": [3681, 3046, 1291, 1065, 880, 633, 497, 454, 400, 336, 261, 210], "formation_energy_eV": {"r²SCAN": -0.73, "HSE06": -0.51, "DD-PBE0": -0.58, "HISS": -0.73, "HSE06, relaxed": -0.51}, "to_add_for_a_free_energy_eV": {"against": "0.01 bar of H₂O", "100 °C": 0.85}, "lowest_form_of_the_other_sort": {"it_is": "a whole molecule", "its_anions": [{"atom": "O", "its_metals_(and_how_many_O_each_has)": "Ga at 2.19 Å (5 O), In at 2.60 Å (7 O)", "Bader_charge_e": -1.25}], "hydrogen": [{"nearest_O_Å": 0.982, "next_O_Å": 1.95, "between_those_O_Å": 2.9, "nearest_O's_metals": "Ga at 2.19 Å (5 O), In at 2.60 Å (7 O)", "other_H_Å": 1.538, "Bader_charge_e": 0.62}, {"nearest_O_Å": 0.989, "next_O_Å": 1.77, "between_those_O_Å": 2.76, "nearest_O's_metals": "Ga at 2.19 Å (5 O), In at 2.60 Å (7 O)", "other_H_Å": 1.538, "Bader_charge_e": 0.63}], "from_the_chosen_site_Å": 2.14, "film's_change": {"furthest_move": "O by 0.39 Å"}, "atoms_within_3.5_Å_xyz": "O 0.00 0.00 0.00; H 0.78 0.59 0.06; H 0.10 -0.40 -0.90; Ga -0.05 -1.10 1.89; O 1.70 -1.37 1.22; In -2.48 0.72 0.28; O -1.21 2.20 -0.91; O -1.76 -0.36 1.98; O 0.19 -1.04 -2.55; O -2.37 -0.71 -1.27; O 2.02 2.08 -0.14; O 0.35 1.89 2.46; Ga -1.39 -1.96 -2.19; O -0.28 -2.96 1.60; In 0.60 2.83 -1.75; Ga 1.20 2.94 1.24", "its_own_atoms'_wavenumbers_cm⁻¹": [3419, 3258, 1700, 813, 767, 613, 351, 257, 223], "formation_energy_eV": {"r²SCAN": -0.15, "HSE06": 0.16, "DD-PBE0": 0.13, "HISS": 0.07, "HSE06, relaxed": 0.16}, "to_add_for_a_free_energy_eV": {"against": "0.01 bar of H₂O", "100 °C": 0.86}}}], "two_hydroxyls_over_the_whole_molecule_eV": {"r²SCAN": -0.57, "HSE06": -0.67, "DD-PBE0": -0.71, "HISS": -0.8, "HSE06, relaxed": -0.67}, "note_on_the_runs": "A run of rough relaxations has up to four, with the time of all and the steps of the longest.", "run_times": ["rough r²SCAN relaxations of a search, in our DFT code, 46 runs (174 to 177 atoms): 90 to 1,933 s each on 4 vCPUs (AMD EPYC, Intel Xeon).", "relaxations with a learned potential, and not DFT (177 atoms): 5 s on one shared H100.", "r²SCAN relaxation and single point, in our DFT code, 3 runs (174 to 177 atoms): 178 to 394 s each on 8 vCPUs (AMD EPYC, Intel Xeon).", "single points in HSE06, DD-PBE0, HISS, with the search for lower states, in our DFT code, 3 runs (174 to 177 atoms): 39 to 41 s each on one H100.", "HSE06 relaxation and single point, in our DFT code, 3 runs (174 to 177 atoms): 22 to 25 s each on one H100.", "r²SCAN force constants by finite differences, in our DFT code, 3 runs (174 to 177 atoms): 503 to 824 s each on 8 vCPUs (AMD EPYC, Intel Xeon).", "the molecule H₂O in each method, with its modes, in our DFT code (3 atoms): 141 s on 8 vCPUs (AMD EPYC).", "rough r²SCAN relaxations of a search, in our DFT code (174 atoms): 54 s on 8 vCPUs (AMD EPYC).", "single points in r²SCAN, HSE06, DD-PBE0, HISS, with the search for lower states, in our DFT code (174 atoms): 160 s on one H100.", "single points in HSE06, with the search for lower states, in our DFT code (174 atoms): 41 s on one H100."]}